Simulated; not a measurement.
{"formula": "RbAuSe", "space_group": "Cmcm", "property": "phonon spectrum", "method": {"name": "harmonic phonons by finite displacements in r²SCAN+rVV10", "program": "Our DFT code for the forces and phonopy 4.13 for the interpolation, with our own scripts for the force constants and sums", "known_error": "In our tests of r²SCAN, 11 of 136 crystals with a measured structure had an imaginary mode, and in 7 crystals whose lowest mode was at 20i to 73i cm⁻¹, VASP's lay within 9 cm⁻¹ of it."}, "notes": ["The force constants are from frozen waves at 10 distinct wavevectors, on a superlattice that is at least 13 Å across.", "The LO–TO splitting is from Born charges and ε∞ found by perturbation theory in our DFT code with r²SCAN.", "The optical frequencies at Γ are without the shift of the longitudinal modes.", "The zone's boundary is listed only where a wave doubles the cell.", "The dispersion's lines are in the reciprocal axes of the conventional cell, and run from Γ up to the wave that doubles the primitive cell. A point with * is interpolated, which is least sure for the lowest branches, and can make a real mode imaginary. At ζ = 0 the longitudinal modes have their shift for that direction.", "A negative frequency is an imaginary one.", "Wavevectors q are in the reciprocal axes of the conventional cell. After ≡ comes the shortest equivalent one.", "The values leave out spin–orbit coupling.", "The remaining notes are on the crystal's structure and ground state.", "The gap in r²SCAN+rVV10 is typically 20 to 30% too narrow, by our tests.", "With spin–orbit coupling a gap in r²SCAN+rVV10 is usually too narrow, so it needn't be nearer the real one than the gap without."], "caution": "Some of these results are doubtful; see the notes after them.", "values": {"has_imaginary_modes": null, "highest_frequency_cm-1": 243, "optical_frequencies_at_gamma_cm-1": [19, 46, 54, 65, 66, 67, 73, 78, 83, 112, 123, 192, 203, 222, 235], "highest_longitudinal_frequency_at_gamma_cm-1": 243, "frequencies_at_zone_boundary_cm-1": {"q = (1, 0, 0) ≡ (0, 1, 0)": [-4, 20, 23, 24, 44, 57, 65, 66, 66, 69, 83, 85, 112, 126, 187, 207, 225, 236], "q = (1, 0, 1/2)": [11, 11, 35, 35, 52, 52, 58, 58, 60, 60, 86, 86, 119, 119, 202, 202, 228, 228], "q = (0, 0, 1/2)": [16, 16, 35, 35, 51, 51, 56, 56, 65, 65, 84, 84, 117, 117, 202, 202, 232, 232], "q = (1/2, 1/2, 0)": [24, 38, 42, 45, 52, 58, 62, 70, 75, 80, 84, 86, 98, 112, 190, 205, 224, 237], "q = (1/2, 1/2, 1/2)": [30, 30, 41, 41, 47, 47, 68, 68, 78, 78, 85, 85, 102, 102, 202, 202, 229, 229]}, "dispersion_cm-1": {"(ζ, 0, 0)": {"ζ = 0": [0, 0, 0, 19, 46, 54, 66, 67, 72, 73, 78, 83, 112, 135, 192, 203, 222, 235], "ζ = 1/4*": [8, 9, 30, 46, 46, 54, 66, 67, 72, 73, 83, 85, 105, 127, 191, 204, 223, 235], "ζ = 1/2": [14, 17, 42, 45, 55, 65, 67, 70, 76, 77, 80, 90, 94, 112, 190, 205, 224, 236], "ζ = 3/4*": [17, 22, 37, 44, 45, 56, 65, 66, 69, 73, 81, 85, 104, 121, 188, 206, 225, 236], "ζ = 1": [-4, 20, 23, 24, 44, 57, 65, 66, 66, 69, 83, 85, 112, 126, 187, 207, 225, 236]}, "(0, ζ, 0)": {"ζ = 0": [0, 0, 0, 19, 46, 54, 65, 67, 67, 73, 78, 98, 112, 123, 192, 203, 222, 243], "ζ = 1/4*": [5, 15, 18, 26, 46, 53, 63, 64, 65, 75, 82, 93, 112, 123, 191, 204, 223, 242], "ζ = 1/2": [6, 18, 25, 41, 45, 51, 60, 62, 65, 76, 82, 87, 112, 125, 189, 205, 224, 239], "ζ = 3/4*": [2, 19, 26, 35, 45, 54, 63, 63, 65, 73, 82, 85, 112, 126, 188, 206, 225, 237], "ζ = 1": [-4, 20, 23, 24, 44, 57, 65, 66, 66, 69, 83, 85, 112, 126, 187, 207, 225, 236]}, "(0, 0, ζ)": {"ζ = 0": [0, 0, 0, 19, 46, 61, 65, 66, 72, 73, 78, 83, 112, 123, 192, 203, 233, 235], "ζ = 1/8*": [5, 10, 13, 19, 47, 60, 63, 64, 70, 72, 80, 84, 113, 122, 193, 203, 232, 234], "ζ = 1/4*": [10, 19, 19, 25, 49, 56, 59, 62, 67, 71, 81, 85, 114, 121, 195, 204, 232, 234], "ζ = 3/8*": [13, 18, 28, 34, 51, 52, 55, 59, 65, 68, 83, 85, 115, 119, 199, 204, 232, 233], "ζ = 1/2": [16, 16, 35, 35, 51, 51, 56, 56, 65, 65, 84, 84, 117, 117, 202, 202, 232, 232]}}, "density_of_states": {"bin_width_cm-1": 20, "percent_of_modes": [4, 15, 18, 19, 13, 8, 2, 0, 0, 5, 6, 11, 0], "percent_imaginary": "<0.1"}, "mean_frequency_cm-1": null, "zero_point_energy_meV_per_atom": null, "vibrational_entropy_J_per_K_mol_atoms": null, "isochoric_heat_capacity_J_per_K_mol_atoms": null}, "structure": {"cell": {"a": 6.719, "b": 8.348, "c": 6.688}, "sites": [["Rb", "4c", 0, 0.3686, 0.25], ["Au", "4a", 0, 0, 0], ["Se", "4c", 0, 0.788, 0.25]], "relaxed_in": "r²SCAN+rVV10", "starting_structure": "a measured one from the Crystallography Open Database"}, "ground_state": {"method": "r²SCAN+rVV10", "program": "our DFT code", "energy_above_hull_meV_per_atom": 0, "magnetic_order": "none"}, "notes_on_the_results": {"notes": ["It isn't settled whether any mode is imaginary. The lowest calculated mode is 4i cm⁻¹ at the zone-boundary point q = (1, 0, 0) ≡ (0, 1, 0). That mode's stiffness is within the calculation's noise of zero. It has 52% of its kinetic energy on Se and 48% on Rb, and moves the atoms mostly along a.", "The sums over the modes don't count as values, since they need every mode to be real, which is in doubt. With every imaginary mode taken as a real one of the same size, the sums over the zone give a mean frequency of 97 cm⁻¹, a zero-point energy of 18.0 meV per atom, and at 298 K an entropy of 50.6 and a heat capacity of 24.3 J/(K·mol of atoms). The lowest gap in the spectrum runs from 135 to 187 cm⁻¹."]}, "run_times": {"this_property": ["Our DFT code, r²SCAN+rVV10 single point, 9 runs (6 atoms, 128 k-points): 12 to 25 s each on 4 vCPUs (AMD EPYC), summing to 3.1 min.", "Our DFT code, r²SCAN+rVV10 single point, 34 runs: from 12 s (12 atoms, 64 k-points) to 33 s (24 atoms, 32 k-points) on 16 vCPUs (AMD EPYC), summing to 11 min.", "Our DFT code, r²SCAN DFPT permittivity and Born charges with their ground state (6 atoms, 72 k-points, further k-points of its own for the field's response): 23 s on 4 vCPUs (Intel Xeon 6975P-C).", "phonopy, phonon spectrum and thermal properties from given force constants (6 atoms): 2 s on 4 vCPUs (Intel Xeon).", "phonopy, phonon density of states from given force constants (6 atoms): 2 s on 4 vCPUs (Intel Xeon).", "phonopy, phonon dispersion from given force constants (6 atoms): 2 s on 4 vCPUs (Intel Xeon).", "Together these used 3.1 vCPU-hours."]}}